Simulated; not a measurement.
{"formula": "Sr2CeO4", "space_group": "Pbam", "property": "lattice thermal conductivity", "of": {"temperature_K": 600}, "method": {"name": "the phonons' Boltzmann equation with three-phonon, four-phonon and isotope scattering, and wave-like tunnelling between branches, on forces from r²SCAN", "program": "The DFT code, phono3py 4.13 and FourPhonon 1.3, with our own scripts for the force constants", "known_error": "In our test of r²SCAN near 300 K on 7 crystals with such strongly damped phonons, it was typically a factor of 1.4 from the measured value, and mostly too low."}, "notes": ["The crystal is taken as perfectly ordered, and any mixing of its elements on one kind of site, as in a solid solution, would usually lower the conductivity, and greatly if their masses differ widely.", "The conductivity is a mean over directions, for the perfect lattice as it is at 0 K, whether or not that survives to this temperature.", "The force constants were fitted to the forces in 100 randomly displaced supercells, with Born charges found by perturbation theory with r²SCAN.", "The strongest bonds set the cubic forces' share, which says little of a loosely held atom.", "The carriers' medians are weighted by the heat that each mode carries, and that of the free path needn't be the product of the other two. These medians follow whichever modes still carry the heat, so more scattering can raise them.", "Branches are counted from the lowest at each wavevector.", "The phonons' mesh has 585 wavevectors, and a listed mode's share of the heat is that of all its equivalent wavevectors together. The modes nearest Γ also stand for the longer waves that the mesh misses, so their shares, and those of the lowest frequencies, depend on the mesh.", "Tunnelling between branches is in the conductivity, and is left out of the shares of the heat and of the medians.", "An element's sites are numbered in the order in which the structure lists them.", "Wavevectors q are in the reciprocal axes of the conventional cell.", "The remaining notes are on the crystal's structure and ground state.", "The gap in r²SCAN is typically 20 to 30% too narrow, by our tests."], "caution": "Some of these results are doubtful; see the notes after them.", "values": {"conductivity_W_per_m_K": 3.1, "conductivity_by_axis_W_per_m_K": {"a": 2.8, "b": 2.7, "c": 3.9}, "isotopically_pure_conductivity_W_per_m_K": 3.1, "conductivity_in_100_nm_grains_W_per_m_K": 2.5, "conductivity_by_axis_within_one_100_nm_grain_W_per_m_K": {"a": 2.1, "b": 2.1, "c": 3.2}, "frequency_below_which_heat_is_carried_in_100_nm_grains_cm-1": {"50%": 77, "90%": 207}, "percent_of_heat_by_the_lowest_three_branches_in_100_nm_grains": 51, "lattice_thermal_diffusivity_mm2_per_s": 1.3, "isochoric_heat_capacity_MJ_per_m3_K": 2.44, "heat_carriers": {"median_free_path_nm": 16, "median_speed_km_per_s": 2.7, "median_lifetime_ps": 4.5, "percent_of_heat_capacity_that_carries_half_the_heat": 0.9}, "frequency_below_which_heat_is_carried_cm-1": {"50%": 62, "90%": 172}, "percent_of_heat_by_frequency_cm-1": {"0 to 50": 40, "50 to 100": 32, "100 to 150": 15, "150 to 200": 5, "200 to 250": 1, "250 to 300": 1, "300 to 350": 2, "over 350": 4}, "percent_of_heat_by_branch": {"1": 17, "2": 23, "3": 21, "4": 5, "5": 6, "6": 3, "7 to 42": 24}, "modes_that_carry_the_most_heat": [{"branch": 3, "at": "q = (0, 0, 1/13)", "equivalent_wavevectors": 2, "frequency_cm-1": 44, "speed_km_per_s": 6.0, "lifetime_ps": 22, "percent_of_heat": 3.7}, {"branch": 2, "at": "q = (1/9, 0, 1/13)", "equivalent_wavevectors": 4, "frequency_cm-1": 33, "speed_km_per_s": 3.5, "lifetime_ps": 34, "percent_of_heat": 3.2}, {"branch": 3, "at": "q = (1/9, 0, 0)", "equivalent_wavevectors": 2, "frequency_cm-1": 36, "speed_km_per_s": 5.9, "lifetime_ps": 24, "percent_of_heat": 3.1}, {"branch": 2, "at": "q = (1/9, 1/5, 1/13)", "equivalent_wavevectors": 8, "frequency_cm-1": 39, "speed_km_per_s": 3.4, "lifetime_ps": 16, "percent_of_heat": 2.4}, {"branch": 3, "at": "q = (0, 1/5, 0)", "equivalent_wavevectors": 2, "frequency_cm-1": 31, "speed_km_per_s": 4.8, "lifetime_ps": 26, "percent_of_heat": 2.4}, {"branch": 2, "at": "q = (0, 1/5, 0)", "equivalent_wavevectors": 2, "frequency_cm-1": 22, "speed_km_per_s": 3.3, "lifetime_ps": 50, "percent_of_heat": 2.3}, {"branch": 3, "at": "q = (0, 1/5, 1/13)", "equivalent_wavevectors": 4, "frequency_cm-1": 56, "speed_km_per_s": 5.6, "lifetime_ps": 9.7, "percent_of_heat": 2.3}, {"branch": 1, "at": "q = (1/9, 1/5, 0)", "equivalent_wavevectors": 4, "frequency_cm-1": 25, "speed_km_per_s": 2.8, "lifetime_ps": 35, "percent_of_heat": 1.9}], "heat_capacity_weighted_anharmonic_linewidth_percent_of_frequency": 5.3, "cubic_forces_at_classical_thermal_displacements_percent_of_harmonic": 22, "four_phonon_percent_of_heat_carrying_phonons_scattering": 11, "tunnelling_percent_of_conductivity": 13}, "structure": {"cell": {"a": 6.118, "b": 10.336, "c": 3.617}, "sites": [["Sr", "4g", 0.0637, 0.3207, 0], ["Ce", "2b", 0, 0, 0.5], ["O", "4g", 0.2267, 0.0431, 0], ["O", "4h", 0.1434, 0.8058, 0.5]], "relaxed_in": "r²SCAN", "starting_structure": "a calculated one from the Materials Project"}, "ground_state": {"method": "r²SCAN", "program": "dft", "energy_above_hull_meV_per_atom": 0, "magnetic_order": "none"}, "notes_on_the_results": {"notes": ["The conductivity would be 12% higher without four-phonon scattering, and unchanged in the relaxation-time approximation.", "Our own correction for the longest sound waves, which phono3py's mesh samples poorly, gives 12% of the conductivity.", "The grains' walls are taken to scatter every phonon. The conductivity in grains includes 0.42 W/(m K) of tunnelling, which was calculated again with the walls' scattering added to the modes' widths. The values by axis within one grain include tunnelling.", "Tunnelling isn't calculated again for the mean values without four-phonon scattering and with one isotope of each element, but is held at 0.42 W/(m K).", "By the fitted force constants, the lowest optical mode at Γ is 81 cm⁻¹, moving the atoms mostly along a, with 63% of its kinetic energy on Ce, 21% on O (18% on O1) and 16% on Sr; and the lowest mode of the waves that double the cell, at q = (0, 1/2, 0), is 48 cm⁻¹, moving the atoms mostly along a, with 44% of its kinetic energy on Sr, 41% on Ce and 16% on O. A mode can be low because its atoms are heavy, so these shares needn't show which atom is held most loosely.", "At 600 K its phonons are strongly damped. Heat then also shifts their frequencies, which is left out, and can change the value by a third or more.", "A separate calculation of its harmonic spectrum, by frozen waves, found no imaginary mode at its own wavevectors."]}, "run_times": {"this_property": ["Drawing of randomly displaced supercells: 2 s on 4 vCPUs (AMD EPYC).", "r²SCAN single point, 50 runs: from 21 s (42 atoms, 12 k-points) to 70 s (70 atoms, 8 k-points) on 16 vCPUs (AMD EPYC), summing to 35 min.", "r²SCAN single point, 54 runs: from 41 s (56 atoms, 2 k-points) to 1.8 min (56 atoms, 4 k-points) on 4 vCPUs (AMD EPYC), summing to 74 min.", "r²SCAN DFPT permittivity and Born charges with their ground state (14 atoms, 72 k-points, 96-point k-mesh for the field's response in a reduced basis, 384-point k-mesh for the sum of the electric susceptibility): 2.5 min on 16 vCPUs (AMD EPYC).", "phono3py and FourPhonon, phonon Boltzmann transport with three-phonon scattering and randomly sampled four-phonon processes, after a fit of force constants to given forces (14 atoms, 585 three-phonon q-points): 3.6 min on 16 vCPUs (AMD EPYC).", "Together these used 16 vCPU-hours."]}}